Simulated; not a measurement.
{"formula": "Sr2Sn(Se4)(OH)6·6H2O", "space_group": "P-1", "property": "Mössbauer parameters", "of": {"nucleus": "119Sn"}, "method": {"name": "r²SCAN+rVV10", "program": "dft", "known_error": "In our tests its isomer shifts missed 27 measured ones by 0.12 mm/s on average, and its splittings were typically a quarter off, and too large for tin(II)."}, "notes": ["The parameters are for atoms at rest. Velocities are for the γ ray of 23.87 keV. The splitting has the sign of eQVzz, for the excited level's tabulated quadrupole moment Q of −132 mb (Stone, IAEA, INDC(NDS)-0833, 2021).", "The isomer shift is against CaSnO₃ or SnO₂, from the density at the nucleus by a straight line that is fitted to the measured shifts of 27 sites. How well it ranks similar crystals hasn't been tested.", "Spin–orbit coupling is left out, which can move the gradients at and beside Sn. In our tests it moved some heavy elements' by next to nothing, and Bi's in Bi₂Se₃ by over half."], "caution": "The crystal's structure or ground state is in some doubt; see the notes after the results.", "values": {"sites": {"Sn": {"isomer_shift_mm_per_s": 0.06, "quadrupole_splitting_mm_per_s": 0.29, "Vzz_1e21_V_per_m2": -3.19, "asymmetry": 0.75, "Vzz_axis": "towards a neighbouring O"}}}, "structure": {"cell": {"a": 5.903, "b": 8.368, "c": 9.376, "alpha": 96.87, "beta": 104.98, "gamma": 110.17}, "sites": [["Sr", "2i", 0.3358, 0.7035, 0.9626], ["Sn", "1a", 0, 0, 0], ["O", "2i", 0.1266, 0.8437, 0.1278], ["O", "2i", 0.1446, 0.6363, 0.665], ["O", "2i", 0.1592, 0.4954, 0.1374], ["O", "2i", 0.2583, 0.9888, 0.8928], ["O", "2i", 0.2895, 0.2256, 0.142], ["O", "2i", 0.3052, 0.3822, 0.8575], ["H", "2i", 0.0126, 0.3559, 0.3925], ["H", "2i", 0.1337, 0.2997, 0.8531], ["H", "2i", 0.2176, 0.9053, 0.2329], ["H", "2i", 0.2049, 0.9813, 0.7845], ["H", "2i", 0.2235, 0.3997, 0.1384], ["H", "2i", 0.2377, 0.5644, 0.2417], ["H", "2i", 0.2529, 0.6586, 0.6009], ["H", "2i", 0.3159, 0.2311, 0.2501], ["H", "2i", 0.3081, 0.3681, 0.7531], ["Se", "2i", 0.215, 0.0087, 0.5155], ["Se", "2i", 0.4105, 0.3062, 0.5212]], "relaxed_in": "r²SCAN+rVV10", "starting_structure": "a calculated one from the Materials Project"}, "ground_state": {"method": "r²SCAN+rVV10", "program": "dft", "energy_above_hull_meV_per_atom": 0, "magnetic_order": "none"}, "notes_on_the_results": {"notes": ["By Löwdin's projections, Sn's valence shell holds 0.80 s and 1.43 p electrons, of which the p orbital along the axis of Vzz holds 0.49 electrons, and the two across it 0.47 each on average. These counts move charge from anions to cations, so they compare only between sites with like neighbours, and to about 0.03 electron. In our tests an imbalance of under 0.2 electron followed the gradient poorly. In a few test crystals an s electron was worth about +3.6 mm/s of shift, and a p electron −0.4.", "The remaining notes are on the crystal's structure and ground state.", "At its size, the gap in r²SCAN+rVV10 is typically 20 to 40% too narrow, by our tests, and can be under half the real one."]}, "run_times": {"this_property": ["r²SCAN+rVV10 single point with electric field gradients (37 atoms, 112 k-points): 24 s on 16 vCPUs (AMD EPYC).", "r²SCAN+rVV10 single point (37 atoms, 112 k-points): 30 s on 16 vCPUs (AMD EPYC).", "Together these used 14 vCPU-minutes."]}}